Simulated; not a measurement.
{"formula": "Ca4MgTa3N8", "space_group": "R-3m", "property": "plasma frequency and Fermi velocity", "method": {"name": "r²SCAN", "program": "The DFT code and BoltzTraP2 26.3.1", "known_error": "In our tests on 28 metals, its plasma frequencies missed the measured ones by 13% in the median and were mostly too high, most of all in the magnets Fe and FeSn, at 1.7 and 2.6 times the measured."}, "notes": ["BoltzTraP2 interpolated the bands from 146 irreducible k-points. The sums over the Fermi surface are at 300 K, without spin–orbit coupling. The plasma frequency is Drude's, unscreened. All electrons are taken to have one mean free path λ, which isn't calculated. Correlations that make electrons heavier are left out."], "values": {"plasma_frequency_eV": 3.38, "rms_fermi_velocity_1e5_m_per_s": 6.3, "resistivity_times_mean_free_path_1e-16_ohm_m2": 27.2, "lowest_plasma_frequency_eV": 3.16, "highest_plasma_frequency_eV": 3.48, "resistivity_times_mean_free_path_along_best_axis_1e-16_ohm_m2": 26.0, "resistivity_times_mean_free_path_along_worst_axis_1e-16_ohm_m2": 30.1}, "structure": {"cell": {"a": 6.375, "c": 16.499}, "sites": [["Ca", "3a", 0, 0, 0], ["Ca", "9e", 0.5, 0, 0], ["Mg", "3b", 0, 0, 0.5], ["Ta", "9d", 0.5, 0, 0.5], ["N", "6c", 0, 0, 0.2376], ["N", "18h", 0.159, 0.841, 0.0973]], "relaxed_in": "r²SCAN", "starting_structure": "a calculated one from the Alexandria database"}, "ground_state": {"method": "r²SCAN", "program": "dft", "energy_above_hull_meV_per_atom": 29, "magnetic_order": "none"}, "notes_on_the_results": {"notes": ["The plasma frequency is 3.48 eV in the ab plane and 3.16 along c, with a root mean square of 3.38. On their own k-mesh, these sums have 0.13 states per eV and atom at the Fermi level.", "The resistivity times λ is 26.0 × 10⁻¹⁶ Ω m² in the ab plane and 30.1 along c, with a harmonic mean of 27.2.", "The remaining notes are on the crystal's structure and ground state.", "The ground state's Fermi level lies about 0.9 eV above a gap of about 0.5 eV, with 1 electron between them for every 16 atoms."]}, "run_times": {"this_property": ["r²SCAN single point with band energies, 3 runs (16 atoms, 6×6×6 k-mesh): from 12 s (bands at 49 k-points) to 23 s (bands at 320 k-points) on 16 vCPUs (Intel Xeon), summing to 50 s.", "BoltzTraP2, band interpolation and Boltzmann transport, 2 runs (16 atoms, 3 bands): 3 s (49 irreducible k-points) and 3 s (146 irreducible k-points) on 4 vCPUs (AMD EPYC).", "Together these used 14 vCPU-minutes."]}}